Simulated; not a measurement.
{"formula": "Mg2ZrPt", "space_group": "Cmcm", "property": "relaxed structure and formation energy", "method": {"name": "r²SCAN", "program": "dft", "known_error": "On alloys and other crystals with few anions or none in our tests, it missed measured formation enthalpies by 0.05 eV per atom and volumes by 1.5% on average. Its competing phases and elements may have used any of our builds. Put on one zero, their energies agreed within 0.13 meV per atom in nine of ten, but about one magnetic run in fifty ended in another state."}, "notes": ["DFT took every step of the relaxation. No distortion of lower symmetry was looked for, except any that an order of spins or orbitals brings, so the crystal may be unstable against one.", "The values with spin–orbit coupling rest on a further run, with no atom moved. All the others leave it out.", "The hull is built from a list of measured and predicted phases of these elements, in the same method. Most of those were relaxed by a learned potential and then loosely by DFT, which in a few left the potential's cell as it was.", "In our tests the cohesive energies of 22 transition metals missed by 0.4 eV per atom on average, and a compound carries its elements' errors in proportion.", "The states at the Fermi level are averaged over about 0.1 eV.", "The formation energy is relative to hcp Mg, ω-Zr (lower in r²SCAN than its usual form) and fcc Pt.", "Our list of phases has no other structure of this formula, so none was compared."], "values": {"formation_energy_eV_per_atom": -0.567, "energy_above_hull_meV_per_atom": 81, "cohesive_energy_eV_per_atom": 4.26, "band_gap_eV": 0.0, "states_at_fermi_level_per_eV_per_atom": 0.56, "unenhanced_sommerfeld_coefficient_mJ_per_K2_per_mol_of_atoms": 1.32, "density_g_per_cm3": 7.0, "volume_Å3_per_atom": 19.86, "magnetic_order": "none", "formation_energy_with_spin_orbit_eV_per_atom": -0.562, "band_gap_with_spin_orbit_eV": 0.0, "states_at_fermi_level_with_spin_orbit_per_eV_per_atom": 0.56, "dimensions_of_bonding": 3, "is_polar": false, "nearest_neighbours_Å": {"Mg–Pt": 2.68, "Zr–Pt": 2.75}, "neighbours": {"Mg": "3 Pt (1 at 2.68 and 2 at 2.81 Å), 4 Mg (1 at 2.93, 2 at 2.97 and 1 at 3.11 Å) and 5 Zr (2 at 3.17, 1 at 3.19 and 2 at 3.45 Å)", "Zr": "3 Pt (2 at 2.75 and 1 at 2.81 Å) and 10 Mg (4 at 3.17, 2 at 3.19 and 4 at 3.45 Å)", "Pt": "6 Mg (2 at 2.68 and 4 at 2.81 Å) and 3 Zr (2 at 2.75 and 1 at 2.81 Å)"}, "lowest_mixture_of_other_formulas": [{"formula": "MgZrPt", "space_group": "Pnma", "share_of_atoms": 0.75, "formation_energy_eV_per_atom": -0.863, "structure_is_by_analogy": true}, {"formula": "Mg", "share_of_atoms": 0.25}], "energy_above_that_mixture_meV_per_atom": 81, "lower_form_from_a_second_start": {"space_group": "P6_3/mmc", "cell": {"a": 4.717, "c": 8.236}, "sites": [["Mg", "4f", "1/3", "2/3", 0.5695], ["Zr", "2b", 0, 0, 0.25], ["Pt", "2c", "1/3", "2/3", 0.25]]}}, "structure": {"cell": {"a": 4.214, "b": 9.167, "c": 8.225}, "sites": [["Mg", "8f", 0, 0.1501, 0.061], ["Zr", "4c", 0, 0.4546, 0.25], ["Pt", "4c", 0, 0.7613, 0.25]], "relaxed_in": "r²SCAN", "before_relaxation": {"source": "a calculated one from the Alexandria database", "space_group": "Cmcm", "cell": {"a": 4.074, "b": 9.496, "c": 8.307}, "sites": [["Mg", "8f", 0, 0.1456, 0.0563], ["Zr", "4c", 0, 0.4484, 0.25], ["Pt", "4c", 0, 0.7507, 0.25]]}}, "notes_on_the_results": {"notes": ["Started from a learned potential's guess instead, DFT relaxes the crystal into another form, with space group P6_3/mmc and 19.84 Å³ per atom, which is 8 meV per atom lower, and which the energy above the hull doesn't count.", "Neighbours in that form: Mg has 4 Pt (1 at 2.63 and 3 at 3.10 Å), 4 Mg (3 at 2.95 and 1 at 2.97 Å) and 3 Zr at 3.10 Å. Zr has 3 Pt at 2.72 Å and 6 Mg at 3.10 Å. Pt has 8 Mg (2 at 2.63 and 6 at 3.10 Å) and 3 Zr at 2.72 Å.", "The other values and the later notes are of the crystal, and not of that form.", "No lower state came from starting with parallel or opposed spins."]}, "run_times": {"relaxation_and_ground_state": ["The learned potential PET-MAD, first guess at the structure, which DFT may not use (8 atoms): 10 s on 4 vCPUs (AMD EPYC).", "r²SCAN single point, 17 runs: from 7 s (8 atoms, 180 k-points, light settings) to 38 s (16 atoms, 90 k-points, spin-polarised, light settings) on 4 vCPUs (Intel Xeon), summing to 5.5 min.", "r²SCAN single point, 6 runs (16 atoms, spin-polarised, light settings): from 16 s (120 k-points) to 30 s (150 k-points) on 16 vCPUs (Intel Xeon), summing to 2.3 min.", "r²SCAN relaxation, 4 runs (8 atoms): from 13 s (256 k-points, 6 steps) to 22 s (576 k-points, 5 steps) on 16 vCPUs (Intel Xeon), summing to 65 s.", "r²SCAN relaxation (8 atoms, 120 k-points, 6 steps): 31 s on 4 vCPUs (Intel Xeon).", "r²SCAN single point with band energies (8 atoms, 320 k-points, bands at 238 k-points): 10 s on 16 vCPUs (Intel Xeon).", "r²SCAN single point with density of states (8 atoms, 144 k-points, 1,152-point k-mesh for the density of states): 13 s on 16 vCPUs (Intel Xeon).", "r²SCAN+SOC single point with density of states (8 atoms, 144 k-points, 1,152-point k-mesh for the density of states): 47 s on 16 vCPUs (Intel Xeon).", "Together these used 98 vCPU-minutes."]}}